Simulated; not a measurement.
{"formula": "Cs3Ce2AcSe6", "space_group": "C2/m", "property": "magnetic ordering temperature, exchange couplings and magnons", "method": {"name": "r²SCAN+rVV10 fit to collinear orders' energies, with a classical Monte Carlo", "program": "The DFT code and UppASD 6.0.2", "known_error": "Our tests had too few crystals with such spins to give its error."}, "notes": ["The couplings are from the energies of collinear orders, with the relaxed crystal held. 16 runs were made, in cells of up to 24 atoms. The k-meshes have 12 to 27 points.", "The Curie–Weiss temperature is much rougher than an ordering temperature, and can have the wrong sign where couplings compete.", "With the same couplings, quantum spins S would have mean-field and Curie–Weiss temperatures (S + 1)/S times as large as these classical ones.", "The remaining notes are on the crystal's structure and ground state.", "r²SCAN leaves the 4f electron of trivalent Ce at the Fermi level, which can make an insulator a metal. A partly filled 4f shell has several states in r²SCAN, and a calculation can end in one that is up to 0.1 eV per atom above the lowest.", "r²SCAN+rVV10 can choose the wrong magnetic order, or give one to a crystal that really has none."], "caution": "Some of these results are doubtful; see the notes after them.", "structure": {"cell": {"a": 7.744, "b": 13.411, "c": 8.717, "beta": 107.23}, "sites": [["Cs", "2a", 0, 0, 0], ["Cs", "4g", 0, 0.3352, 0], ["Ce", "4h", 0, 0.1668, 0.5], ["Ac", "2d", 0, 0.5, 0.5], ["Se", "4i", 0.221, 0, 0.6933], ["Se", "8j", 0.2365, 0.3283, 0.6942]], "relaxed_in": "r²SCAN+rVV10", "starting_structure": "a calculated one from the Alexandria database"}, "values": {"neel_temperature_K": null}, "ground_state": {"method": "r²SCAN+rVV10", "program": "dft", "energy_above_hull_meV_per_atom": 3, "magnetic_order": "antiferromagnetic"}, "notes_on_the_results": {"notes": ["Because of the f moments of Ce, none of the figures below is given as a value.", "They are fitted to E = −Σ J e·e over pairs of unit vectors, so a positive J favours parallel spins. There are 7 couplings, out to 8.9 Å, which take in those of longer bonds. Of the couplings, 2 are too small to tell from none, and taken as none. The fit has no separate term for one bond within that reach, at 8.94 Å, so its coupling is either missing or taken in by others. The fit misses the energies by 0.00 meV per spin, where those energies span 0.54 meV per spin. The spins are Ce 1.0 μB, by the orders' net moments. Spin–orbit coupling is left out, and the functional describes the f moments of Ce badly, so what follows may be far from the truth.", "The chief couplings in meV, each with the first atom's number of such neighbours and how their spins lie: Ce–Ce −0.17 (1 at 4.47 Å, opposed), −0.16 (2 at 4.47 Å, opposed), +0.02 (6 at 7.74 Å, parallel), −0.04 (1 at 8.94 Å, opposed).", "All of one atom's couplings add up to: Ce +0.67 meV. In such a sum each counts as positive where it favours this order. In the model, parallel spins lie 0.53 meV per spin above this order, with the structure held.", "In the model this order is stable against every small turn, so no spiral, canting or other order lies lower.", "In a classical Monte Carlo (UppASD) it orders at 1.2 K, against 2.6 K in mean field. In one direction its order has next to no stiffness, since its layers or chains are hardly coupled or since couplings cancel, and a lone layer or chain of such spins never quite orders. So the Monte Carlo's figure is only an estimate: the temperature at which the order spreads across the finite sample that was simulated, or across one of its layers. Whether and where the real crystal orders would depend on its anisotropy and on quantum fluctuations, which are left out. The Curie–Weiss temperature is −1.5 K for these classical spins.", "Magnons, by UppASD's linear spin-wave theory without anisotropy: their band is 1.5 meV wide, and long waves travel at 0.77 km/s in the fastest direction. The long waves' speed in the slowest direction couldn't be settled.", "The remaining notes are on the crystal's structure and ground state.", "Beside the open 4f shell of trivalent Ce, the gap in r²SCAN+rVV10 usually opens at the 4f levels, and one of this size was typically a third of HSE06's in our tests."]}, "run_times": {"this_property": ["r²SCAN+rVV10 single point, 2 runs (12 atoms, 3×3×3 k-mesh, spin-polarised): 2.7 to 2.8 min each on 4 vCPUs (Intel Xeon).", "r²SCAN+rVV10 single point, 14 runs (24 atoms, spin-polarised): from 54 s (12 k-points) to 2.4 min (18 k-points) on 16 vCPUs (Intel Xeon), summing to 21 min.", "UppASD, classical Heisenberg Monte Carlo temperature scan with the model's ground state and spin waves (2 spins and 10 couplings per cell, supercells of some thousands of spins): 36 s on 16 vCPUs (Intel Xeon).", "Together these used 6.1 vCPU-hours."]}}